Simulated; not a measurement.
{"formula": "Co2Ni5Pd", "space_group": "Immm", "property": "band gap", "method": {"name": "HSE06, without phonons or spin–orbit coupling", "program": "dft", "known_error": "In our tests HSE06 closed several narrow gaps, of up to 0.3 eV, and an optical one of 0.75 eV. A zero can also be false where the real crystal has a lower symmetry."}, "notes": ["The remaining notes are on the crystal's structure and ground state.", "r²SCAN puts the magnetic metals Cr, Fe and Co too low in energy beside many of their compounds, so one that has been made can seem unstable, most of all where that element is among its competing phases.", "r²SCAN can give a metal moments that are too large, or that the real one lacks, and can choose the wrong order."], "structure": {"cell": {"a": 2.504, "b": 7.697, "c": 9.363}, "sites": [["Co", "4i", 0, 0, 0.2527], ["Ni", "2a", 0, 0, 0], ["Ni", "8l", 0, 0.2724, 0.3683], ["Pd", "2d", 0.5, 0, 0.5]], "relaxed_in": "r²SCAN", "starting_structure": "a calculated one from the Alexandria database"}, "values": {"band_gap_eV": 0.0}, "ground_state": {"method": "r²SCAN", "program": "dft", "energy_above_hull_meV_per_atom": 94, "band_gap_eV": 0.0, "magnetic_order": "ferromagnetic"}, "notes_on_the_results": {"notes": ["Neither spin has a gap at the Fermi level in HSE06.", "HSE06's result is from a start with a U on the d or f orbitals (but none in the result), which ends 6 meV per atom below the usual start, with no atom moved."]}, "run_times": {"this_property": ["HSE06 single point with band energies, 2 runs (8 atoms, 192 k-points, bands at 8 k-points, spin-polarised): 38 s to 1.7 min each on 16 vCPUs.", "HSE06 single point (8 atoms, 192 k-points, spin-polarised): 45 s on 16 vCPUs (Intel Xeon).", "Together these used 49 vCPU-minutes."]}}